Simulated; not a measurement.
{"property": "hyperfine couplings of a paramagnetic defect, as ESR and ENDOR would see them", "host": "silicon", "formula": "Si", "defect": "Te on a site of Si next to a vacancy of Si", "symbol": "Te_Si–v_Si", "charge": -1, "spin_S": "1/2", "method": "Every coupling is calculated by DFT, and not measured, in the plane-wave PAW program VASP 6.6.1 (a patched build), with the tensors as in Szász, Hornos, Marsman and Gali (Phys. Rev. B 88, 075202). Each is under its method's name: the screened hybrid HSE06; DD-PBE0, an unscreened hybrid with a share of 1/ε∞ = 0.089 of exact exchange (with ε∞ from HSE06 in our DFT code); the meta-GGA r²SCAN; or the GGA PBEsol. With less exact exchange a trapped carrier tends to spread further. The cell has 216 sites, on r²SCAN's lattice from our DFT code, with the Γ point alone, a cutoff of 280 eV and the PAW files Si_GW and Te_GW. The starting structure and the spin came from an earlier search over sites, shapes and spins, in r²SCAN and HSE06 in our DFT code. HSE06 relaxed it at that spin, aiming at forces under 0.05 eV/Å. Each method was then made self-consistent at that one structure and spin, from HSE06's orbitals. To show the one k-point's error, which is probably smaller in the hybrids, PBEsol was also run on a 2×2×2 Monkhorst–Pack mesh. It leaves out the frozen core's polarisation at Si and Te. The calculation is scalar-relativistic, with no spin–orbit coupling, and so has no g shift and no orbital term. It has no vibrations either. Nuclear spins, moments and abundances are from EasySpin's table, after Stone (IAEA INDC(NDS)-0658 and 0650).", "lab_check": "For nuclei other than transition-metal guests' own, the method passed its check against 73 measured couplings of 45 centres: HSE06's median error in a coupling's size was 7%, with 65 within 30%. DD-PBE0's was 7%, r²SCAN's 10% and PBEsol's 19%. HSE06's median error in 16 measured quadrupole couplings' sizes was 8%, and 58 of 71 centres had the point group of their source's model. Signs weren't checked, and many of the measured values were read from abstracts or from others' tables. Another 8 measured centres have no finished calculation.", "known_error": "In tests in HSE06 on a few centres, the largest coupling of the atom with the most spin changed by up to 7% in a cell twice as large (5 centres, in SiC, AlN, Si₃N₄ and HfO₂), by up to 3% with a higher cutoff and finer grids (9 centres), and by under 1% when relaxed further (10). In the first two of those tests, weaker couplings changed by up to 11% and 6%. All of those were at the Γ point. For five more centres in smaller cells of InGaZnO₄, In₂O₃ and ZnO, three of them at a mean-value point, the higher cutoff and finer grids changed none by over 4%. In narrower gaps the spin reaches further, and the errors are larger: for Se⁺ in Si, in PBEsol, 512 sites on a mesh changed the nearest Si's coupling by about 20%, and a weaker one by over a factor of two. Each PAW file was tested on a few small radicals or free ions, against all-electron X2C in PySCF in the same functional, with the coupling's operator by our own code. Each isotope below has VASP's error in a for the worst test with s-like spin, and for the worst with pure p or d spin, whose a comes from polarisation alone, where there was such a test. Those errors are percentages of the all-electron HSE06 value, and a positive one lies on the side away from zero. With p or d spin, much of r²SCAN's and PBEsol's difference from HSE06 in a is this error in the core's treatment, so b and the atoms' spins compare the functionals more fairly. The field gradients weren't tested in that way. Quadrupole couplings of B, Zn, Ga, Ge and In may be somewhat off. Searching 61 defects again, with three times the random moves, found a lower state at 7 of their 183 stable charges (4%).", "definitions": "Couplings are for H = S·A·I, with the state's whole spin S, and include the sign of the isotope's magnetic moment. The isotropic part a is the contact term. The axial part b is half of the dipolar principal value of largest size, so an axial tensor has a + 2b along its axis and a − b across it. At g = 2, 28.0 MHz splits a line by 1 mT. Vzz is the electric field gradient's principal value of largest size, and η is |Vxx − Vyy|/|Vzz|. In the methods other than HSE06, b and Vzz are from the principal values whose axes lie nearest to HSE06's. An atom's spin is the net spin, in electrons, of all the space that is nearer to it than to any other atom, so a vacancy's is shared among its neighbours. The parts by angular momentum are those within its PAW sphere, which misses much of a diffuse orbital and can take in some of a neighbour's. Places are in Å from the defect's middle. They and the axes are in the Cartesian frame of the primitive cell below. A small v is a vacancy.", "structure_in_HSE06": {"in_words": "One Te lies 0.44 Å from a 4-fold site of Si, with 6 Si at 2.62 to 3.33 Å. A 4-fold site of Si is empty, 1.91 Å from the Te.", "atoms_as_element_x_y_z_spin": ["Te -0.55 -0.55 0.56 0.02", "Si -0.63 1.71 -1.87 0.24", "Si 1.72 -0.63 -1.87 0.24", "Si 1.76 1.75 0.70 0.01", "Si -2.21 0.61 2.22 0.02", "Si 0.61 -2.21 2.22 0.02", "Si -2.22 -2.22 -0.61 0.00"]}, "spin_on_all_atoms_by_element": {"HSE06": {"Si": 0.98, "Te": 0.02}, "DD-PBE0": {"Si": 0.98, "Te": 0.02}, "r²SCAN": {"Si": 0.99, "Te": 0.01}, "PBEsol": {"Si": 0.98, "Te": 0.02}, "PBEsol on the mesh": {"Si": 0.98, "Te": 0.02}}, "isotopes": {"¹²⁵Te": {"I": "1/2", "γ/2π_MHz/T": -13.545, "natural_abundance_percent": 7.07, "tests_on_radicals": {"with s-like spin": {"all_electron_a_in_HSE06_MHz": -3150, "VASP's_error_percent": {"HSE06": -4, "r²SCAN": -17, "PBEsol": 0}}, "with pure p spin": {"all_electron_a_in_HSE06_MHz": 307, "VASP's_error_percent": {"HSE06": 92, "r²SCAN": 212, "PBEsol": 50}}, "VASP's_error_in_b_in_HSE06_percent": 3}}, "²⁹Si": {"I": "1/2", "γ/2π_MHz/T": -8.465, "natural_abundance_percent": 4.6832, "tests_on_radicals": {"with s-like spin": {"all_electron_a_in_HSE06_MHz": -416, "VASP's_error_percent": {"HSE06": 1, "r²SCAN": -5, "PBEsol": 2}}, "with pure p spin": {"all_electron_a_in_HSE06_MHz": -145, "VASP's_error_percent": {"HSE06": 3, "r²SCAN": -15, "PBEsol": 8}}, "VASP's_error_in_b_in_HSE06_percent": -1}}}, "about_the_shells": "No symmetry was imposed on the runs. The approximate point group has those of the crystal's operations that keep the nearby atoms within 0.07 Å (0.2 Å in a flexible network, if its bonds match), and the main spins and their couplings within 15%, in HSE06 or on a mesh if one was run. Spins and tensors are averaged over it, since the supercell and its k-point often have less symmetry than the defect. Where they split like nuclei by more than that, the group found is too low. A shell is the nuclei of one element that lie about as far from the defect's middle and whose principal values match within about 5% of the largest, by symmetry or by chance. Its values are their mean, and its place, neighbours and axis are those of one of them. Only the defect's own atoms, those with the most spin and the most strongly coupled are given, and none that lies nearly as close to the defect's image in the next cell. The values are for one frozen structure, whose spin can be gathered on fewer atoms than ESR finds. A real centre that hops or tunnels between like distortions shows their average, and one on another of the host's sites may differ.", "approximate_point_group": "Cs", "shells": [{"nucleus": "¹²⁵Te", "count": 1, "role": "the defect's own", "place_Å": "-0.55 -0.55 0.56", "from_the_nearest_atom_with_the_most_spin_Å": 3.32, "neighbours": "3 Si at 2.62 to 2.64 Å", "spin_on_each_atom": {"HSE06": 0.017, "DD-PBE0": 0.019, "r²SCAN": 0.015, "PBEsol": 0.02, "PBEsol on the mesh": 0.023}, "spin_in_its_sphere_in_HSE06": {"s": -0.001, "p": -0.012, "d": 0.012}, "isotropic_a_MHz": {"HSE06": 84.1, "DD-PBE0": 71.5, "r²SCAN": -0.39, "PBEsol": 67.2, "PBEsol on the mesh": 75.3}, "axial_b_MHz": {"HSE06": 8.28, "DD-PBE0": 5.44, "r²SCAN": 7.15, "PBEsol": 2.7, "PBEsol on the mesh": 1.96}, "principal_values_in_HSE06_MHz": [101, 83.3, 68.3]}, {"nucleus": "²⁹Si", "count": 2, "role": "the one with the most spin in HSE06", "place_Å": "1.72 -0.63 -1.87", "neighbours": "3 Si at 2.36 to 2.40 Å", "spin_on_each_atom": {"HSE06": 0.245, "DD-PBE0": 0.223, "r²SCAN": 0.234, "PBEsol": 0.184, "PBEsol on the mesh": 0.188}, "spin_in_its_sphere_in_HSE06": {"s": 0.039, "p": 0.075}, "isotropic_a_MHz": {"HSE06": -349, "DD-PBE0": -307, "r²SCAN": -336, "PBEsol": -264, "PBEsol on the mesh": -250}, "axial_b_MHz": {"HSE06": -23.7, "DD-PBE0": -21.3, "r²SCAN": -22.6, "PBEsol": -17.0, "PBEsol on the mesh": -17.4}, "principal_values_in_HSE06_MHz": [-397, -328, -324], "axis_of_b_in_HSE06": "0.59 -0.55 -0.59"}, {"nucleus": "²⁹Si", "count": 2, "place_Å": "-2.06 3.18 -0.61", "from_the_nearest_atom_with_the_most_spin_Å": 2.41, "neighbours": "4 Si at 2.36 to 2.41 Å", "spin_on_each_atom": {"HSE06": 0.056, "DD-PBE0": 0.053, "r²SCAN": 0.053, "PBEsol": 0.048, "PBEsol on the mesh": 0.046}, "spin_in_its_sphere_in_HSE06": {"s": 0.005, "p": 0.015, "d": 0.003}, "isotropic_a_MHz": {"HSE06": -41.9, "DD-PBE0": -37.2, "r²SCAN": -41.7, "PBEsol": -29.9, "PBEsol on the mesh": -36.5}, "axial_b_MHz": {"HSE06": -5.65, "DD-PBE0": -5.37, "r²SCAN": -5.38, "PBEsol": -4.89, "PBEsol on the mesh": -4.24}, "principal_values_in_HSE06_MHz": [-53.2, -37.2, -35.3], "axis_of_b_in_HSE06": "0.59 -0.57 -0.57"}, {"nucleus": "²⁹Si", "count": 2, "place_Å": "-3.48 4.58 -1.91", "from_the_nearest_atom_with_the_most_spin_Å": 4.05, "neighbours": "4 Si at 2.36 to 2.39 Å", "spin_on_each_atom": {"HSE06": 0.032, "DD-PBE0": 0.031, "r²SCAN": 0.032, "PBEsol": 0.027, "PBEsol on the mesh": 0.029}, "spin_in_its_sphere_in_HSE06": {"s": 0.003, "p": 0.011, "d": 0.001}, "isotropic_a_MHz": {"PBEsol": -14.8, "PBEsol on the mesh": -24.3}, "axial_b_MHz": {"HSE06": -3.99, "DD-PBE0": -3.83, "r²SCAN": -3.93, "PBEsol": -3.34, "PBEsol on the mesh": -3.24}, "principal_values_in_HSE06_MHz": [-33.8, -22.2, -21.4], "axis_of_b_in_HSE06": "0.59 -0.58 0.56"}, {"nucleus": "²⁹Si", "count": 2, "place_Å": "1.89 -3.52 -4.64", "from_the_nearest_atom_with_the_most_spin_Å": 4.01, "neighbours": "4 Si at 2.36 Å", "spin_on_each_atom": {"HSE06": 0.018, "DD-PBE0": 0.018, "r²SCAN": 0.018, "PBEsol": 0.019, "PBEsol on the mesh": 0.018}, "spin_in_its_sphere_in_HSE06": {"s": 0.002, "p": 0.006}, "isotropic_a_MHz": {"HSE06": -12.4, "DD-PBE0": -11.5, "r²SCAN": -13.3, "PBEsol": -10.0, "PBEsol on the mesh": -12.0}, "axial_b_MHz": {"HSE06": -2.35, "DD-PBE0": -2.41, "r²SCAN": -2.42, "PBEsol": -2.41, "PBEsol on the mesh": -2.28}, "principal_values_in_HSE06_MHz": [-17.1, -10.3, -9.94], "axis_of_b_in_HSE06": "0.62 -0.58 -0.53"}, {"nucleus": "²⁹Si", "count": 2, "place_Å": "-2.21 0.61 2.22", "from_the_nearest_atom_with_the_most_spin_Å": 4.52, "neighbours": "3 Si at 2.35 to 2.36 Å and 1 Te at 2.62 Å", "spin_on_each_atom": {"HSE06": 0.022, "DD-PBE0": 0.022, "r²SCAN": 0.027, "PBEsol": 0.021, "PBEsol on the mesh": 0.021}, "spin_in_its_sphere_in_HSE06": {"s": 0.001, "p": 0.01}, "isotropic_a_MHz": {"HSE06": -9.01, "DD-PBE0": -9.67, "r²SCAN": -15.0, "PBEsol": -11.8, "PBEsol on the mesh": -12.3}, "axial_b_MHz": {"HSE06": -3.18, "DD-PBE0": -3.18, "r²SCAN": -3.68, "PBEsol": -2.96, "PBEsol on the mesh": -2.92}, "principal_values_in_HSE06_MHz": [-15.4, -5.91, -5.74], "axis_of_b_in_HSE06": "0.63 -0.57 -0.52"}, {"nucleus": "²⁹Si", "count": 2, "place_Å": "-0.80 4.61 -4.63", "from_the_nearest_atom_with_the_most_spin_Å": 4.0, "neighbours": "4 Si at 2.36 Å", "spin_on_each_atom": {"HSE06": 0.014, "DD-PBE0": 0.014, "r²SCAN": 0.013, "PBEsol": 0.013, "PBEsol on the mesh": 0.014}, "spin_in_its_sphere_in_HSE06": {"s": 0.001, "p": 0.005}, "isotropic_a_MHz": {"HSE06": -11.1, "DD-PBE0": -10.9, "r²SCAN": -11.7, "PBEsol": -11.1, "PBEsol on the mesh": -10.6}, "axial_b_MHz": {"HSE06": -1.91, "DD-PBE0": -1.93, "r²SCAN": -1.88, "PBEsol": -1.72, "PBEsol on the mesh": -1.82}, "principal_values_in_HSE06_MHz": [-15.0, -9.32, -9.14], "axis_of_b_in_HSE06": "0.59 -0.58 0.56"}, {"nucleus": "²⁹Si", "count": 2, "place_Å": "5.97 -4.87 -0.57", "from_the_nearest_atom_with_the_most_spin_Å": 6.15, "neighbours": "4 Si at 2.36 to 2.37 Å", "spin_on_each_atom": {"HSE06": 0.013, "DD-PBE0": 0.013, "r²SCAN": 0.014, "PBEsol": 0.012, "PBEsol on the mesh": 0.013}, "spin_in_its_sphere_in_HSE06": {"s": 0.001, "p": 0.005, "d": 0.001}, "isotropic_a_MHz": {"PBEsol": -8.28, "PBEsol on the mesh": -11.2}, "axial_b_MHz": {"HSE06": -1.72, "DD-PBE0": -1.71, "r²SCAN": -1.73, "PBEsol": -1.52, "PBEsol on the mesh": -1.31}, "principal_values_in_HSE06_MHz": [-12.9, -7.87, -7.59], "axis_of_b_in_HSE06": "0.65 -0.64 0.41"}], "agreement_between_methods": {"about": "Each is against HSE06. The overlap is 1 − Σ|s − s′|/Σ(|s| + |s′|) over all atoms, and is 1 where their spins are the same. The counts and the mean are over the shells above that have a principal value of 5 MHz or more in HSE06, and the mean is of the changes' sizes, in the principal value whose axis lies nearest to that of HSE06's largest.", "DD-PBE0": {"overlap_of_the_atoms'_spins": 0.95, "shells_with_the_same_sign_of_a": "8 of 8", "same_strongest_shell": true, "mean_change_in_the_largest_principal_value_percent": 8}, "r²SCAN": {"overlap_of_the_atoms'_spins": 0.96, "shells_with_the_same_sign_of_a": "7 of 8", "same_strongest_shell": true, "mean_change_in_the_largest_principal_value_percent": 20}, "PBEsol": {"overlap_of_the_atoms'_spins": 0.85, "shells_with_the_same_sign_of_a": "8 of 8", "same_strongest_shell": true, "mean_change_in_the_largest_principal_value_percent": 20}}, "host_crystal": {"space_group": "Fd-3m", "primitive_cell_Å": ["0.0000 2.7221 -2.7221", "-2.7221 -2.7221 0.0000", "0.0000 2.7221 2.7221"], "supercell_matrix": [[-3, -6, -3], [-3, 0, 3], [-3, 0, -3]], "nearest_image_Å": 16.3}, "run_times": ["a rough start in PBEsol or PBEsol+U, an HSE06 relaxation, and the couplings in HSE06 and then in the three other methods, and in PBEsol on a mesh, in VASP (215 atoms): 6,134 s on 32 vCPUs (AMD EPYC)."]}